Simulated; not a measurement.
{"reaction": "MoCpEt(CO)3 + NH3 → MoEt(NH2)(CO)3 + CpH", "what": "Exchange of Cp in tricarbonyl(cyclopentadienyl)(ethyl)molybdenum with NH3, in the gas", "ligands": {"Cp": "cyclopentadienyl", "Et": "ethyl", "CO": "carbonyl", "NH2": "amido"}, "about": "Each species is calculated as one uncharged molecule in vacuum, in its lowest form found, whatever its form in a real solid, liquid or vapour. Molecules are chosen to fill series, and some have never been made.", "series": ["Exchange of Cp in MoCp(CO)3Z with NH3, in the gas"], "method": {"program": "The DFT code, in Gaussian basis sets, with all electrons and scalar relativity (X2C).", "structures": "Shapes, conformers and spins were searched with the learned potential OrbMol-v2. The lowest few of each spin were then relaxed in PBE0-D3(BJ), which also gave the harmonic vibrations. That used x2c-TZVPPall on C and H, and the energies' basis on other atoms.", "energies": "Single points on those structures, each with a search for lower electronic states, in x2c-TZVPPall (quadruple zeta from K on) with added diffuse functions, and with no counterpoise correction. Open shells are unrestricted, and so is a singlet where that lowers it. Each species has the spin that is lowest in ωB97M-V, which is the main method. ωB97M(2) is a double hybrid. Its second-order term can fail badly for a partly filled d shell, above all in the first row.", "CCSD(T)": "On restricted Hartree–Fock orbitals, in x2c-TZVPPall, plus MP2's change on going to x2c-QZVPPall with added diffuse functions. Hf to Hg instead have cc-pwCVTZ-PP and cc-pwCVQZ-PP, with core potentials. The valence is correlated, with any shells just under it, and the rest is frozen. It isn't extrapolated to a complete basis.", "thermal_terms": "An ideal gas at 1 bar, of rigid rotors with PBE0-D3(BJ)'s unscaled harmonic vibrations. The entropy of modes under about 100 cm⁻¹ is damped by Grimme's formula. Only one conformer counts, so entropies and free energies of floppy molecules are rough. All the methods share these terms, and the spin–orbit shift.", "charges_and_bond_orders": "Intrinsic charges and spin populations come from the DFT code's own form of intrinsic atomic orbitals, and bond orders are Wiberg–Mayer indices in similar orbitals.", "spin_orbit_coupling": "Its shift is that of self-consistent two-component PBE0, in a triple-zeta basis with spin–orbit core potentials on heavy atoms. A light degenerate radical has its first-order lowering instead, and a free F, Cl or Br atom has its hydride's shift plus that lowering (an atom's from the DFT code's built-in PBE atom)."}, "check_against_measurements": "This reaction counts as unchecked, as the check had too few cases like it. On 30 measured exchange enthalpies (nearly all the mean, per ligand, of replacing all of a centre's halides, methyls or hydrides with HF or water), ωB97M-V is off by a mean of 5 kJ/mol (11%), and passes the marks that were set beforehand.", "check_of_the_search": "Of 139 random reactions that were searched again, with 2.5 times the effort and other random starts, 0 of 263 species and 2 of 32 saddles came out over 4 kJ/mol lower. The largest fall in a barrier was 41 kJ/mol (13%). The reaction enthalpies moved by a mean of 0.1 kJ/mol (0.04%). That leaves out 1 whose repeat hadn't ended.", "products_less_reactants": {"enthalpy_at_298_K_kJ_per_mol": {"ωB97M-V": 194.1, "PBE0-D3(BJ)": 181.4, "r²SCAN-D4": 169.4, "ωB97M(2)": 208.9, "CCSD(T)": 196.9}, "agreement": "The 5 values agree on its sign. They span 40 kJ/mol, or 20% of ωB97M-V's.", "its_parts_kJ_per_mol": {"ωB97M-V electronic energy": 198.3, "spin–orbit shift": -0.1, "PBE0-D3(BJ) zero-point energy": -0.7, "heating to 298 K": -3.4}, "PBE0-D3(BJ)_entropy_at_298_K_J_per_mol_K": 38, "ωB97M-V_Gibbs_energy_at_1_bar_kJ_per_mol": {"298 K": 183, "500 K": 174, "700 K": 165}, "D3(BJ)_dispersion's_part_of_PBE0's_value_kJ_per_mol": 11.1}, "barrier": {"path": "One step, in the reactant's spin, in which one molecule of the co-reactant binds to the centre, and passes a hydrogen to the leaving ligand's donor atom. No other mechanism was searched, and one may be faster. Any complex of the two reactants isn't calculated here. Where a Lewis acid meets a base such as NH3 or H2O, the barrier from their complex can be higher by 100 kJ/mol or more.", "search": "It's the lowest found in 24 tries with the learned potential OrbMol-v2, refined in PBE0-D3(BJ). Only the potential's own saddle, which lies close by, was followed downhill to both sides.", "check_against_measurements": "This kind of step is unchecked, as the check had no such case. A check on 9 measured activation energies (of β-hydride elimination from alkyls of B, Al and Ga, and of the decay of SiH4, Si2H6 and GeH4) missed its marks, as only 5 gave a saddle in PBE0. With ωB97M-V added for such saddles, 9 of the same cases give one, and ωB97M-V is off by a mean of 10 kJ/mol (6.3%), and most on Si2H6, whose saddle lies under its products. Its changes between like molecules are 83% off, and too few are clear for a verdict.", "notes": ["In enthalpy the saddle lies below the separate products, so parting those takes more than this barrier."], "from_the_separate_reactants_to_the_saddle_without_tunnelling": {"enthalpy_at_298_K_kJ_per_mol": {"ωB97M-V": 193.6, "PBE0-D3(BJ)": 174.3, "r²SCAN-D4": 160.7, "ωB97M(2)": 200.7, "CCSD(T)": 195.1}, "agreement": "The 5 values agree on its sign. They span 40 kJ/mol, or 21% of ωB97M-V's.", "its_parts_kJ_per_mol": {"ωB97M-V electronic energy": 205.6, "spin–orbit shift": -0.1, "PBE0-D3(BJ) zero-point energy": -7.6, "heating to 298 K": -4.3}, "PBE0-D3(BJ)_entropy_at_298_K_J_per_mol_K": -149, "ωB97M-V_Gibbs_energy_at_1_bar_kJ_per_mol": {"298 K": 238, "500 K": 269, "700 K": 299}, "D3(BJ)_dispersion's_part_of_PBE0's_value_kJ_per_mol": -16.5}, "saddle_in_PBE0-D3(BJ)": {"imaginary_wavenumber_cm⁻¹": 761, "breaking": [{"bond": "N–H", "length_Å": 1.547, "order": 0.28}, {"bond": "Mo–C", "length_Å": 3.524, "order": 0.0}], "forming": [{"bond": "C–H", "length_Å": 1.253, "order": 0.55}, {"bond": "Mo–N", "length_Å": 2.13, "order": 0.55}], "moving_hydrogen's_intrinsic_charge_e": 0.25, "centre's_intrinsic_charge_e": 0.61, "atoms_Å": "Mo 0.000 0.000 0.000; C -0.940 2.586 2.202; C -0.958 2.586 0.756; C -2.017 1.804 0.334; C -2.786 1.421 1.500; C -2.189 1.942 2.603; H -0.495 3.399 2.766; H -0.263 3.117 0.122; H -2.349 1.686 -0.688; H -3.682 0.816 1.483; H -2.505 1.800 3.627; C -1.978 -1.543 -0.068; C -1.312 -1.163 -1.360; H -3.042 -1.306 -0.047; H -1.818 -2.586 0.198; H -1.607 -0.973 0.839; H -0.870 -1.996 -1.894; H -1.964 -0.599 -2.022; C 1.789 0.809 -0.149; O 2.858 1.204 -0.245; C 1.104 -1.548 -0.370; O 1.772 -2.453 -0.603; C -0.082 0.860 -1.780; O -0.128 1.395 -2.791; N 0.259 0.119 2.111; H -0.216 1.573 2.344; H -0.411 -0.365 2.694; H 1.172 -0.084 2.495"}}, "repeat_with_ωB97M-V's_structures": {"reaction": {"enthalpy_at_298_K_kJ_per_mol": {"ωB97M-V": 190.4, "PBE0-D3(BJ)": 179.5, "r²SCAN-D4": 167.9, "ωB97M(2)": 206.2}, "change_from_the_first_kJ_per_mol": {"ωB97M-V electronic energy": -0.8, "zero-point energy": -3.7}}}, "rates": {"method": "Transition-state theory for this one path, with no tunnelling or recrossing, for a free precursor molecule in 100 Pa of the co-reactant. It's capped where the step or its reverse would outrun the collisions of hard spheres 5 Å across. Where the two bind by over about 90 kJ/mol, most of the precursor can be held as their complex, and reacts more slowly than this. It's the forward rate alone, in the high-pressure limit, so a small molecule at a reactor's pressure can be far slower, and a surface far faster. The rates aren't checked against measurements, and an error of 10 kJ/mol changes one 8-fold at 300 °C. The methods share their entropies, whose error can be tenfold too, and isn't in the spread.", "200 °C": {"log10_of_the_rate_per_s": {"ωB97M-V": -19.2, "PBE0-D3(BJ)": -17.1, "r²SCAN-D4": -15.6, "ωB97M(2)": -20.0, "CCSD(T)": -19.4}, "spread_across_methods_in_powers_of_ten": 4.4, "in_ωB97M-V": {"set_by": "the saddle", "ΔH_kJ_per_mol": 194, "log10_of_the_prefactor_of_exp(−ΔH/RT)_per_s": 2.2}}, "300 °C": {"log10_of_the_rate_per_s": {"ωB97M-V": -15.4, "PBE0-D3(BJ)": -13.7, "r²SCAN-D4": -12.4, "ωB97M(2)": -16.1, "CCSD(T)": -15.6}, "spread_across_methods_in_powers_of_ten": 3.6, "in_ωB97M-V": {"set_by": "the saddle", "ΔH_kJ_per_mol": 195, "log10_of_the_prefactor_of_exp(−ΔH/RT)_per_s": 2.3}}, "400 °C": {"log10_of_the_rate_per_s": {"ωB97M-V": -12.8, "PBE0-D3(BJ)": -11.2, "r²SCAN-D4": -10.2, "ωB97M(2)": -13.3, "CCSD(T)": -12.9}, "spread_across_methods_in_powers_of_ten": 3.1, "in_ωB97M-V": {"set_by": "the saddle", "ΔH_kJ_per_mol": 196, "log10_of_the_prefactor_of_exp(−ΔH/RT)_per_s": 2.5}}}, "species": [{"species": "MoCpEt(CO)3", "name": "tricarbonyl(cyclopentadienyl)(ethyl)molybdenum", "formula": "C10H10MoO3", "spin": "singlet", "spins_tried": ["singlet", "triplet", "quintet"], "starts_relaxed": {"by the learned potential": 46, "by DFT, until clearly higher": 9}, "in_PBE0-D3(BJ)": {"bonds_to_the_centre": [{"ligand": "Cp", "count": 1, "binds": "by 5 of its 5 possible donor atoms", "distances_Å": {"Mo–C": [2.323, 2.323, 2.357, 2.357, 2.377]}, "sum_of_those_bonds'_orders": 1.19, "ligand's_intrinsic_charge_e": -0.24}, {"ligand": "Et", "count": 1, "distances_Å": {"Mo–C": 2.333}, "bond_order": 0.6, "relaxed_force_constant_N_per_m": 120, "ligand's_intrinsic_charge_e": -0.16}, {"ligand": "CO", "count": 3, "distances_Å": {"Mo–C": 1.968}, "bond_order": 0.99, "relaxed_force_constant_N_per_m": 283, "ligand's_intrinsic_charge_e": -0.06}], "angles_degrees": {"C–Mo–C": [72, 79, 106, 131], "C–Mo–Cp": [111, 119, 126]}, "centre's_charge_e": {"intrinsic": 0.58, "Bader": 1.38}, "dipole_moment_D": 3.92, "highest_filled_level_eV": -6.39, "orbital_gap_eV": 5.13, "zero_point_energy_kJ_per_mol": 462.6, "entropy_at_298_K_J_per_mol_K": 500, "strongest_harmonic_infrared_bands_[cm⁻¹,km/mol]": [[517, 72], [595, 75], [828, 74], [2040, 2048], [2115, 693]], "atoms_Å": "Mo 0.000 0.000 0.000; C -0.529 -1.710 1.564; C -1.496 -0.686 1.688; C -2.196 -0.601 0.458; C -1.653 -1.576 -0.424; C -0.619 -2.259 0.264; H 0.176 -2.006 2.325; H -1.678 -0.088 2.567; H -3.015 0.066 0.241; H -1.987 -1.779 -1.429; H -0.018 -3.064 -0.128; C 3.141 0.905 0.933; C 1.979 -0.016 1.236; H 2.870 1.958 1.022; H 3.961 0.724 1.637; H 3.541 0.753 -0.070; H 2.297 -1.057 1.163; H 1.625 0.148 2.255; C 1.478 -0.340 -1.253; O 2.323 -0.592 -1.984; C 0.274 1.817 0.703; O 0.395 2.864 1.151; C -0.537 1.098 -1.543; O -0.852 1.736 -2.441"}}, {"species": "NH3", "name": "ammonia", "formula": "H3N", "smiles": "N", "spin": "singlet"}, {"species": "MoEt(NH2)(CO)3", "name": "amidotricarbonyl(ethyl)molybdenum", "formula": "C5H7MoNO3", "spin": "singlet", "spins_tried": ["singlet", "triplet", "quintet"], "starts_relaxed": {"by the learned potential": 46, "by DFT, until clearly higher": 9}, "in_PBE0-D3(BJ)": {"bonds_to_the_centre": [{"ligand": "Et", "count": 1, "distances_Å": {"Mo–C": 2.142}, "bond_order": 0.73, "relaxed_force_constant_N_per_m": 190, "ligand's_intrinsic_charge_e": -0.08}, {"ligand": "NH2", "count": 1, "distances_Å": {"Mo–N": 2.004}, "bond_order": 0.82, "relaxed_force_constant_N_per_m": 293, "ligand's_intrinsic_charge_e": -0.36}, {"ligand": "CO", "count": 1, "distances_Å": {"Mo–C": 1.975}, "bond_order": 1.06, "relaxed_force_constant_N_per_m": 256, "ligand's_intrinsic_charge_e": -0.04}, {"ligand": "CO", "count": 1, "distances_Å": {"Mo–C": 1.964}, "bond_order": 1.1, "relaxed_force_constant_N_per_m": 266, "ligand's_intrinsic_charge_e": -0.07}, {"ligand": "CO", "count": 1, "distances_Å": {"Mo–C": 2.011}, "bond_order": 0.84, "relaxed_force_constant_N_per_m": 253, "ligand's_intrinsic_charge_e": -0.1}], "angles_degrees": {"C–Mo–C": [75, 78, 99, 121, 123], "C–Mo–N": [94, 104, 114, 168]}, "centre's_charge_e": {"intrinsic": 0.65, "Bader": 1.54}, "dipole_moment_D": 3.93, "highest_filled_level_eV": -6.23, "orbital_gap_eV": 3.95, "zero_point_energy_kJ_per_mol": 308.7, "entropy_at_298_K_J_per_mol_K": 457, "strongest_harmonic_infrared_bands_[cm⁻¹,km/mol]": [[609, 59], [630, 67], [2034, 1464], [2044, 674], [2121, 780]], "atoms_Å": "Mo 0.000 0.000 0.000; C -2.333 -0.028 0.879; C -1.263 -0.895 1.480; H -3.116 -0.592 0.373; H -1.953 0.668 0.062; H -2.764 0.672 1.592; H -1.315 -1.944 1.184; H -1.142 -0.807 2.552; N -0.670 -0.752 -1.733; H -1.555 -0.566 -2.188; H -0.113 -1.312 -2.362; C 1.856 -0.597 -0.315; O 2.928 -0.967 -0.471; C 0.295 1.941 -0.021; O 0.411 3.081 -0.037; C 0.876 0.401 1.765; O 1.414 0.578 2.761"}}, {"species": "CpH", "name": "cyclopentadiene", "formula": "C5H6", "smiles": "C1=CCC=C1", "spin": "singlet"}], "run_times": ["search over shapes, conformers and spins, with the learned potential OrbMol-v2, 4 runs (4 to 24 atoms): 11 to 305 s each on 4 vCPUs (AMD EPYC, Intel Xeon).", "PBE0-D3(BJ) relaxations and vibrations, in the DFT code (24 atoms): 1,159 s on 16 vCPUs (AMD EPYC).", "single points in four functionals, with PBE0's charges and bond orders, in the DFT code, 3 runs (24 to 28 atoms): 148 to 374 s each on 16 vCPUs (AMD EPYC, Intel Xeon).", "PBE0-D3(BJ) relaxations and vibrations, in the DFT code, 2 runs (4 to 11 atoms): 7 to 23 s each on 4 vCPUs (AMD EPYC).", "single points in four functionals, with PBE0's charges and bond orders, in the DFT code, 4 runs (4 to 11 atoms): 7 to 46 s each on 4 vCPUs (AMD EPYC).", "PBE0-D3(BJ) relaxations and vibrations, in the DFT code (17 atoms): 950 s on 8 vCPUs (AMD EPYC).", "single points in four functionals, with PBE0's charges and bond orders, in the DFT code, 2 runs (17 atoms): 135 to 336 s each on 8 vCPUs (AMD EPYC).", "PBE0 single points without and with spin–orbit coupling, in the DFT code, 3 runs (17 to 28 atoms): 14 to 25 s each on 8 vCPUs (AMD EPYC).", "CCSD(T) in a triple-zeta basis, and MP2 in a quadruple-zeta one, in the DFT code, 2 runs (24 to 28 atoms): 54 to 95 s each on one H200.", "PBE0 single points without and with spin–orbit coupling, in the DFT code, 2 runs (4 to 11 atoms): 3 to 6 s each on 4 vCPUs (AMD EPYC).", "CCSD(T) in a triple-zeta basis, and MP2 in a quadruple-zeta one, in the DFT code (4 atoms): 3 s on 4 vCPUs (AMD EPYC).", "CCSD(T) in a triple-zeta basis, and MP2 in a quadruple-zeta one, in the DFT code (17 atoms): 312 s on 32 vCPUs (AMD EPYC).", "CCSD(T) in a triple-zeta basis, and MP2 in a quadruple-zeta one, in the DFT code (11 atoms): 24 s on 8 vCPUs (AMD EPYC).", "search for the saddle point, with the learned potential OrbMol-v2 (28 atoms): 397 s on 4 vCPUs (Intel Xeon).", "PBE0-D3(BJ) saddle search and vibrations, in the DFT code (28 atoms): 205 s on 16 vCPUs (AMD EPYC).", "ωB97M-V relaxation and vibrations, in the DFT code, 2 runs (17 to 24 atoms): 1,420 to 1,620 s each on 16 vCPUs (Intel Xeon).", "ωB97M-V relaxation and vibrations, in the DFT code (4 atoms): 12 s on 4 vCPUs (AMD EPYC).", "ωB97M-V relaxation and vibrations, in the DFT code (11 atoms): 163 s on 8 vCPUs (AMD EPYC)."]}